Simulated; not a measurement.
{"formula": "RhPd3Pt3", "space_group": "R-3", "property": "plasma frequency and Fermi velocity", "method": {"name": "r²SCAN", "program": "The DFT code and BoltzTraP2 26.3.1", "known_error": "In our tests on 28 metals, its plasma frequencies missed the measured ones by 13% in the median and were mostly too high, most of all in the magnets Fe and FeSn, at 1.7 and 2.6 times the measured."}, "notes": ["BoltzTraP2 interpolated the bands from 13266 irreducible k-points. The sums over the Fermi surface are at 300 K, without spin–orbit coupling. The plasma frequency is Drude's, unscreened. All electrons are taken to have one mean free path λ, which isn't calculated. Correlations that make electrons heavier are left out.", "These are the figures of the magnetic order that is given, and can change much with that order.", "The remaining notes are on the crystal's structure and ground state.", "The magnetic orders were compared without spin–orbit coupling, which is strong on Rh, and can change which is lowest.", "r²SCAN can give a metal moments that are too large, or that the real one lacks, and can choose the wrong order."], "caution": "Some of these results are doubtful; see the notes after them.", "values": {"plasma_frequency_eV": 4.84, "rms_fermi_velocity_1e5_m_per_s": 3.39, "resistivity_times_mean_free_path_1e-16_ohm_m2": 8.83, "lowest_plasma_frequency_eV": 4.82, "highest_plasma_frequency_eV": 4.88, "resistivity_times_mean_free_path_along_best_axis_1e-16_ohm_m2": 8.39, "resistivity_times_mean_free_path_along_worst_axis_1e-16_ohm_m2": 9.06, "spin_polarisation_of_current_percent": 27}, "structure": {"cell": {"a": 7.324, "c": 13.544}, "sites": [["Rh", "6c", 0, 0, 0.2474], ["Pd", "18f", 0.0477, 0.2375, 0.4157], ["Pt", "18f", 0.0513, 0.2408, 0.9162]], "relaxed_in": "r²SCAN", "starting_structure": "a calculated one from the Alexandria database"}, "ground_state": {"method": "r²SCAN", "program": "dft", "energy_above_hull_meV_per_atom": 24, "magnetic_order": "ferromagnetic"}, "notes_on_the_results": {"notes": ["The plasma frequency is 4.82 eV in the ab plane and 4.88 along c, with a root mean square of 4.84.", "The resistivity times λ is 9.06 × 10⁻¹⁶ Ω m² in the ab plane and 8.39 along c, with a harmonic mean of 8.83.", "The mean plasma frequency is 3.86 eV for the majority spin and 2.92 eV for the minority spin, which add in squares. In these sums the two spins have 0.47 and 0.70 states per eV and atom, with root-mean-square velocities of 4.26 and 2.65 × 10⁵ m/s. With one relaxation time, the current's spin polarisation is 27%, in favour of the majority spin.", "These figures aren't quite converged: between the two densest k-meshes that were used, the lowest, the middle and the highest plasma frequency differ by 0.17, 0.17 and 0.15 eV, and their root mean square by 3%."]}, "run_times": {"this_property": ["r²SCAN single point with band energies, 77 runs (14 atoms, 8×8×8 k-mesh, spin-polarised): from 36 s (bands at 308 k-points) to 99 s (bands at 160 k-points) on 16 vCPUs, summing to 74 min.", "BoltzTraP2, band interpolation and Boltzmann transport, 4 runs (14 atoms): from 12 s (28 bands, 70 irreducible k-points) to 27 s (29 bands, 1,551 irreducible k-points) on 4 vCPUs (AMD EPYC), summing to 77 s.", "BoltzTraP2, band interpolation and Boltzmann transport, 2 runs (14 atoms, 30 bands): 1.8 min (4,512 irreducible k-points) and 12 min (13,266 irreducible k-points) on 32 vCPUs (AMD EPYC).", "Together these used 27 vCPU-hours."]}}